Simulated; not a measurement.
{"property": "hyperfine couplings of a paramagnetic defect, as ESR and ENDOR would see them", "host": "Hf₀.₅Zr₀.₅O₂ in hafnia's polar orthorhombic form, with Hf and Zr in alternate (001) planes", "formula": "HfZrO4", "defect": "Cr on a site of Hf", "symbol": "Cr_Hf", "charge": -2, "spin_S": "2", "method": "Every coupling is calculated by DFT, and not measured, in the plane-wave PAW program VASP 6.6.1 (a patched build), with the tensors as in Szász, Hornos, Marsman and Gali (Phys. Rev. B 88, 075202). Each is under its method's name: the screened hybrid HSE06; DD-PBE0, an unscreened hybrid with a share of 1/ε∞ = 0.205 of exact exchange (with ε∞ from r²SCAN in our DFT code); the meta-GGA r²SCAN; or the GGA PBEsol. With less exact exchange a trapped carrier tends to spread further. The cell has 144 sites, on r²SCAN's lattice from our DFT code, with the Γ point alone, a cutoff of 400 eV and the PAW files Cr_pv, Hf_sv, O and Zr_sv_GW. The starting structure and the spin came from an earlier search over sites, shapes and spins, in r²SCAN and HSE06 in our DFT code. HSE06 relaxed it at that spin, aiming at forces under 0.05 eV/Å. Each method was then made self-consistent at that one structure and spin, from HSE06's orbitals. The contact term includes VASP's perturbative term for the core's polarisation at Cr and O, which VASP finds with a GGA's potential in every method. It leaves out the frozen core's polarisation at Hf and Zr. No quadrupole coupling is given for Hf, as the field gradient there depends too much on the PAW file or on spin–orbit coupling. No zero-field splitting is given, since this method can't give one for spins on heavier atoms or on separate anions. The calculation is scalar-relativistic, with no spin–orbit coupling, and so has no g shift and no orbital term. It has no vibrations either. Nuclear spins, moments and abundances are from EasySpin's table, after Stone (IAEA INDC(NDS)-0658 and 0650).", "lab_check": "For transition-metal guests' own nuclei, the method missed its check against 28 measured couplings: HSE06's median error in a coupling's size was 39%, with 8 within 30%. DD-PBE0's was 39%, r²SCAN's 51% and PBEsol's 48%. Even the 16 d³ and d⁵ ions of V to Fe, which have little orbital moment, were all too small in size in HSE06, by 30 to 57%. The 5 d⁷ and d⁸ ions of Co, Ni and Cu, whose orbital term is left out, were all too large, by 15 to 216%. For nuclei other than transition-metal guests' own, the method passed its check against 73 measured couplings of 45 centres: HSE06's median error in a coupling's size was 7%, with 65 within 30%. DD-PBE0's was 7%, r²SCAN's 10% and PBEsol's 19%. HSE06's median error in 16 measured quadrupole couplings' sizes was 8%, and 58 of 71 centres had the point group of their source's model. Signs weren't checked, and many of the measured values were read from abstracts or from others' tables. Another 8 measured centres have no finished calculation.", "known_error": "In tests in HSE06 on a few centres, the largest coupling of the atom with the most spin changed by up to 7% in a cell twice as large (5 centres, in SiC, AlN, Si₃N₄ and HfO₂), by up to 3% with a higher cutoff and finer grids (9 centres), and by under 1% when relaxed further (10). In the first two of those tests, weaker couplings changed by up to 11% and 6%. All of those were at the Γ point. For five more centres in smaller cells of InGaZnO₄, In₂O₃ and ZnO, three of them at a mean-value point, the higher cutoff and finer grids changed none by over 4%. In narrower gaps the spin reaches further, and the errors are larger: for Se⁺ in Si, in PBEsol, 512 sites on a mesh changed the nearest Si's coupling by about 20%, and a weaker one by over a factor of two. Each PAW file was tested on a few small radicals or free ions, against all-electron X2C in PySCF in the same functional, with the coupling's operator by our own code. Each isotope below has VASP's error in a for the worst test with s-like spin, and for the worst with pure p or d spin, whose a comes from polarisation alone, where there was such a test. Those errors are percentages of the all-electron HSE06 value, and a positive one lies on the side away from zero. With p or d spin, much of r²SCAN's and PBEsol's difference from HSE06 in a is this error in the core's treatment, so b and the atoms' spins compare the functionals more fairly. The field gradients weren't tested in that way. Quadrupole couplings of B, Zn, Ga, Ge and In may be somewhat off. Searching 47 defects again, with three times the random moves, found a state that was over 0.1 eV lower at 5 of their 154 stable charges (3%), all in oxides.", "definitions": "Couplings are for H = S·A·I, with the state's whole spin S, and include the sign of the isotope's magnetic moment. The isotropic part a is the contact term. The axial part b is half of the dipolar principal value of largest size, so an axial tensor has a + 2b along its axis and a − b across it. At g = 2, 28.0 MHz splits a line by 1 mT. Vzz is the electric field gradient's principal value of largest size, and η is |Vxx − Vyy|/|Vzz|. In the methods other than HSE06, b and Vzz are from the principal values whose axes lie nearest to HSE06's. An atom's spin is the net spin, in electrons, of all the space that is nearer to it than to any other atom, so a vacancy's is shared among its neighbours. The parts by angular momentum are those within its PAW sphere, which misses much of a diffuse orbital and can take in some of a neighbour's. Places are in Å from the defect's middle. They and the axes are in the Cartesian frame of the primitive cell below. A small v is a vacancy.", "notes": ["Spin lies in the d shell of Cr. Except in high-spin d⁵ and octahedral d³, the missing orbital term can change its couplings by up to a factor of three, or even their sign.", "A small a of Zr is rough, and wasn't used in finding the point group. The couplings were calculated with VASP's fine grid doubled. "], "structure_in_HSE06": {"in_words": "One Cr lies on a 7-fold site of Hf, with 7 O at 2.05 to 2.66 Å.", "atoms_as_element_x_y_z_spin": ["Cr 0.00 0.00 0.00 3.72", "O -1.00 1.57 -0.86 0.03", "O 1.67 0.91 -0.87 0.02", "O -1.49 -1.09 1.10 0.02", "O 1.19 -1.46 1.13 0.02", "O 0.49 0.89 2.04 0.05", "O 1.13 -1.66 -1.48 0.04", "O -1.78 -1.27 -1.51 0.03"]}, "spin_on_all_atoms_by_element": {"HSE06": {"Cr": 3.73, "Hf": 0.01, "O": 0.23, "Zr": 0.03}, "DD-PBE0": {"Cr": 3.71, "Hf": 0.02, "O": 0.23, "Zr": 0.04}, "r²SCAN": {"Cr": 3.68, "Hf": 0.03, "O": 0.23, "Zr": 0.06}, "PBEsol": {"Cr": 3.6, "Hf": 0.04, "O": 0.28, "Zr": 0.09}}, "isotopes": {"⁵³Cr": {"I": "3/2", "γ/2π_MHz/T": -2.411, "Q_barn": -0.15, "natural_abundance_percent": 9.501, "tests_on_radicals": {"with pure d spin": {"all_electron_a_in_HSE06_MHz": 62.9, "VASP's_error_percent": {"HSE06": 1, "r²SCAN": 27, "PBEsol": 7}}}}, "¹⁷O": {"I": "5/2", "γ/2π_MHz/T": -5.774, "Q_barn": -0.0256, "natural_abundance_percent": 0.038, "tests_on_radicals": {"with s-like spin": {"all_electron_a_in_HSE06_MHz": -275, "VASP's_error_percent": {"HSE06": 3, "r²SCAN": 15, "PBEsol": 6}}, "with pure p spin": {"all_electron_a_in_HSE06_MHz": -58.8, "VASP's_error_percent": {"HSE06": 5, "r²SCAN": 69, "PBEsol": 19}}, "VASP's_error_in_b_in_HSE06_percent": 2}}, "⁹¹Zr": {"I": "5/2", "γ/2π_MHz/T": -3.975, "Q_barn": -0.176, "natural_abundance_percent": 11.22, "tests_on_radicals": {"with pure d spin": {"all_electron_a_in_HSE06_MHz": 241, "VASP's_error_percent": {"HSE06": 16, "r²SCAN": 58}}, "with s-like spin": {"all_electron_a_in_HSE06_MHz": -255, "VASP's_error_percent": {"HSE06": -12, "r²SCAN": -9, "PBEsol": -10}}, "VASP's_error_in_b_in_HSE06_percent": 0}}, "¹⁷⁷Hf": {"I": "7/2", "γ/2π_MHz/T": 1.728, "Q_barn": 3.37, "natural_abundance_percent": 18.6, "tests_on_radicals": {"with pure d spin": "none", "with s-like spin": {"all_electron_a_in_HSE06_MHz": 511, "VASP's_error_percent": {"HSE06": 10, "r²SCAN": 10, "PBEsol": 12}}, "VASP's_error_in_b_in_HSE06_percent": -7}}}, "about_the_shells": "No symmetry was imposed on the runs. The approximate point group has those of the crystal's operations that keep the nearby atoms within 0.07 Å (0.2 Å in a flexible network, if its bonds match), and the main spins and their couplings within 15%, in HSE06 or on a mesh if one was run. Spins and tensors are averaged over it, since the supercell and its k-point often have less symmetry than the defect. Where they split like nuclei by more than that, the group found is too low. A shell is the nuclei of one element that lie about as far from the defect's middle and whose principal values match within about 5% of the largest, by symmetry or by chance. Its values are their mean, and its place, neighbours and axis are those of one of them. Only the defect's own atoms, those with the most spin and the most strongly coupled are given, and none that lies nearly as close to the defect's image in the next cell. The values are for one frozen structure, whose spin can be gathered on fewer atoms than ESR finds. A real centre that hops or tunnels between like distortions shows their average, and one on another of the host's sites may differ.", "approximate_point_group": "C1", "shells": [{"nucleus": "⁵³Cr", "count": 1, "role": "the defect's own and the one with the most spin in HSE06", "place_Å": "0.00 0.00 0.00", "neighbours": "5 O at 2.05 to 2.28 Å", "spin_on_each_atom": {"HSE06": 3.725, "DD-PBE0": 3.711, "r²SCAN": 3.681, "PBEsol": 3.603}, "spin_in_its_sphere_in_HSE06": {"s": 0.051, "p": 0.021, "d": 3.618}, "isotropic_a_MHz": {"HSE06": 26.0, "DD-PBE0": 25.1, "r²SCAN": 19.8, "PBEsol": 20.4}, "core's_part_of_a_in_HSE06_MHz": 52.8, "axial_b_MHz": {"HSE06": -6.17, "DD-PBE0": -6.1, "r²SCAN": -5.8, "PBEsol": -5.53}, "principal_values_in_HSE06_MHz": [32.5, 31.8, 13.7], "axis_of_b_in_HSE06": "0.12 0.58 0.80", "quadrupole_coupling_eQVzz/h_MHz": {"HSE06": 22.7, "DD-PBE0": 22.4, "r²SCAN": 20.0, "PBEsol": 18.4}, "η_in_HSE06": 0.58}, {"nucleus": "¹⁷O", "count": 1, "place_Å": "0.49 0.89 2.04", "from_the_nearest_atom_with_the_most_spin_Å": 2.28, "neighbours": "2 Zr at 1.95 to 2.05 Å and 1 Cr at 2.28 Å", "spin_on_each_atom": {"HSE06": 0.05, "DD-PBE0": 0.051, "r²SCAN": 0.052, "PBEsol": 0.057}, "spin_in_its_sphere_in_HSE06": {"s": 0.004, "p": 0.016}, "isotropic_a_MHz": {"HSE06": -10.5, "DD-PBE0": -10.6, "r²SCAN": -12.2, "PBEsol": -11.0}, "core's_part_of_a_in_HSE06_MHz": 0.59, "axial_b_MHz": {"HSE06": -1.19, "DD-PBE0": -1.18, "r²SCAN": -1.17, "PBEsol": -1.08}, "principal_values_in_HSE06_MHz": [-12.8, -9.31, -9.24], "axis_of_b_in_HSE06": "0.15 0.36 0.92", "quadrupole_coupling_eQVzz/h_MHz": {"HSE06": 1.02, "DD-PBE0": 1.0, "r²SCAN": 0.96, "PBEsol": 0.92}, "η_in_HSE06": 0.81}, {"nucleus": "¹⁷O", "count": 1, "place_Å": "1.13 -1.66 -1.48", "from_the_nearest_atom_with_the_most_spin_Å": 2.5, "neighbours": "2 Zr at 2.06 to 2.18 Å and 1 Hf at 2.11 Å", "spin_on_each_atom": {"HSE06": 0.037, "DD-PBE0": 0.038, "r²SCAN": 0.04, "PBEsol": 0.044}, "spin_in_its_sphere_in_HSE06": {"s": 0.003, "p": 0.014}, "isotropic_a_MHz": {"HSE06": -7.33, "DD-PBE0": -7.5, "r²SCAN": -8.71, "PBEsol": -7.98}, "core's_part_of_a_in_HSE06_MHz": 0.55, "axial_b_MHz": {"HSE06": -1.08, "DD-PBE0": -1.08, "r²SCAN": -1.11, "PBEsol": -1.01}, "principal_values_in_HSE06_MHz": [-9.49, -6.36, -6.14], "axis_of_b_in_HSE06": "-0.45 0.70 0.56", "quadrupole_coupling_eQVzz/h_MHz": {"HSE06": 1.51, "DD-PBE0": 1.47, "r²SCAN": 1.4, "PBEsol": 1.24}, "η_in_HSE06": 0.99}, {"nucleus": "¹⁷O", "count": 1, "place_Å": "-1.78 -1.27 -1.51", "from_the_nearest_atom_with_the_most_spin_Å": 2.66, "neighbours": "1 Hf at 2.04 Å and 2 Zr at 2.04 to 2.14 Å", "spin_on_each_atom": {"HSE06": 0.026, "DD-PBE0": 0.027, "r²SCAN": 0.027, "PBEsol": 0.03}, "spin_in_its_sphere_in_HSE06": {"s": 0.002, "p": 0.007}, "isotropic_a_MHz": {"HSE06": -5.46, "DD-PBE0": -5.62, "r²SCAN": -6.49, "PBEsol": -6.09}, "core's_part_of_a_in_HSE06_MHz": 0.24, "axial_b_MHz": {"HSE06": -0.81, "DD-PBE0": -0.81, "r²SCAN": -0.8, "PBEsol": -0.71}, "principal_values_in_HSE06_MHz": [-7.08, -4.66, -4.63], "axis_of_b_in_HSE06": "0.71 0.45 0.54", "quadrupole_coupling_eQVzz/h_MHz": {"HSE06": 0.83, "DD-PBE0": 0.83, "r²SCAN": 0.87, "PBEsol": 0.86}, "η_in_HSE06": 0.79}, {"nucleus": "¹⁷O", "count": 1, "place_Å": "-0.99 1.57 -0.86", "from_the_nearest_atom_with_the_most_spin_Å": 2.05, "neighbours": "1 Cr at 2.05 Å, 1 Hf at 2.07 Å and 1 Zr at 2.07 Å", "spin_on_each_atom": {"HSE06": 0.029, "DD-PBE0": 0.03, "r²SCAN": 0.028, "PBEsol": 0.032}, "spin_in_its_sphere_in_HSE06": {"s": -0.001, "p": -0.006}, "isotropic_a_MHz": {"HSE06": 2.32, "DD-PBE0": 2.25, "r²SCAN": 1.24, "PBEsol": 2.6}, "core's_part_of_a_in_HSE06_MHz": -0.15, "axial_b_MHz": {"HSE06": 0.37, "DD-PBE0": 0.4, "r²SCAN": 0.53, "PBEsol": 0.65}, "principal_values_in_HSE06_MHz": [3.07, 2.14, 1.76], "axis_of_b_in_HSE06": "-0.14 0.92 -0.36", "quadrupole_coupling_eQVzz/h_MHz": {"HSE06": 1.59, "DD-PBE0": 1.58, "r²SCAN": 1.57, "PBEsol": 1.58}, "η_in_HSE06": 0.68}, {"nucleus": "¹⁷O", "count": 1, "place_Å": "1.67 0.91 -0.87", "from_the_nearest_atom_with_the_most_spin_Å": 2.09, "neighbours": "1 Hf at 2.01 Å, 1 Cr at 2.09 Å and 1 Zr at 2.11 Å", "spin_on_each_atom": {"HSE06": 0.023, "DD-PBE0": 0.024, "r²SCAN": 0.021, "PBEsol": 0.026}, "spin_in_its_sphere_in_HSE06": {"s": -0.001, "p": -0.007}, "isotropic_a_MHz": {"HSE06": 1.62, "DD-PBE0": 1.53, "r²SCAN": 0.68, "PBEsol": 1.59}, "core's_part_of_a_in_HSE06_MHz": -0.19, "axial_b_MHz": {"HSE06": 0.35, "DD-PBE0": 0.39, "r²SCAN": 0.52, "PBEsol": 0.65}, "principal_values_in_HSE06_MHz": [2.33, 1.46, 1.08], "axis_of_b_in_HSE06": "0.95 0.19 -0.23", "quadrupole_coupling_eQVzz/h_MHz": {"HSE06": 1.72, "DD-PBE0": 1.7, "r²SCAN": 1.68, "PBEsol": 1.64}, "η_in_HSE06": 0.59}, {"nucleus": "⁹¹Zr", "count": 1, "place_Å": "-0.40 -2.42 2.34", "from_the_nearest_atom_with_the_most_spin_Å": 3.39, "neighbours": "7 O at 2.05 to 2.24 Å", "spin_on_each_atom": {"HSE06": 0.003, "DD-PBE0": 0.003, "r²SCAN": 0.006, "PBEsol": 0.009}, "spin_in_its_sphere_in_HSE06": {"s": 0.001, "d": 0.002}, "isotropic_a_MHz": {"HSE06": -0.95, "DD-PBE0": -1.0, "r²SCAN": -0.57, "PBEsol": -1.18}, "axial_b_MHz": {"HSE06": -0.19, "DD-PBE0": -0.18, "r²SCAN": -0.17, "PBEsol": -0.15}, "principal_values_in_HSE06_MHz": [-1.32, -0.81, -0.72], "axis_of_b_in_HSE06": "-0.16 -0.70 0.70", "quadrupole_coupling_eQVzz/h_MHz": {"HSE06": -20.6, "DD-PBE0": -20.6, "r²SCAN": -20.4, "PBEsol": -20.8}, "η_in_HSE06": 0.3}, {"nucleus": "¹⁷⁷Hf", "count": 1, "place_Å": "-2.66 2.55 -0.12", "from_the_nearest_atom_with_the_most_spin_Å": 3.69, "neighbours": "7 O at 2.04 to 2.29 Å", "spin_on_each_atom": {"HSE06": 0.005, "DD-PBE0": 0.005, "r²SCAN": 0.007, "PBEsol": 0.008}, "spin_in_its_sphere_in_HSE06": {"d": 0.005}, "isotropic_a_MHz": {"HSE06": 0.87, "DD-PBE0": 0.89, "r²SCAN": 0.75, "PBEsol": 0.99}, "axial_b_MHz": {"HSE06": 0.08, "DD-PBE0": 0.08, "r²SCAN": 0.07, "PBEsol": 0.08}, "principal_values_in_HSE06_MHz": [1.03, 0.84, 0.74], "axis_of_b_in_HSE06": "0.82 -0.58 -0.01"}], "agreement_between_methods": {"about": "Each is against HSE06. The overlap is 1 − Σ|s − s′|/Σ(|s| + |s′|) over all atoms, and is 1 where their spins are the same. The counts and the mean are over the shells above that have a principal value of 5 MHz or more in HSE06, and the mean is of the changes' sizes, in the principal value whose axis lies nearest to that of HSE06's largest. DD-PBE0 has nearly HSE06's share of exact exchange in this host, so their agreement is little test.", "DD-PBE0": {"overlap_of_the_atoms'_spins": 1.0, "shells_with_the_same_sign_of_a": "4 of 4", "same_strongest_shell": true, "mean_change_in_the_largest_principal_value_percent": 2}, "r²SCAN": {"overlap_of_the_atoms'_spins": 0.99, "shells_with_the_same_sign_of_a": "4 of 4", "same_strongest_shell": true, "mean_change_in_the_largest_principal_value_percent": 16}, "PBEsol": {"overlap_of_the_atoms'_spins": 0.97, "shells_with_the_same_sign_of_a": "4 of 4", "same_strongest_shell": true, "mean_change_in_the_largest_principal_value_percent": 9}}, "host_crystal": {"space_group": "Pc", "primitive_cell_Å": ["0.0000 5.0511 0.0000", "-0.0077 0.0000 5.0781", "5.2654 0.0000 -0.0080"], "supercell_matrix": [[-2, 1, -1], [1, -2, -1], [-1, -2, 1]], "nearest_image_Å": 12.5}, "run_times": ["a rough start in PBEsol or PBEsol+U, an HSE06 relaxation, and the couplings in HSE06 and then in the three other methods, in VASP (144 atoms): 10,540 s on 16 vCPUs (Intel Xeon)."]}